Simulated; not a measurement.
{"molecule": "ReS3", "what": "How rhenium trisulfide ionises, takes up an electron and breaks into ions, in the gas", "formula": "ReS3", "about": "Each species is calculated as one molecule in vacuum, in its lowest form found. Molecules are chosen to fill series, and some have never been made.", "series": ["The ions of MS3, in the gas", "The ions of ReSₙ, in the gas", "Ions by the loss of S from MS3, in the gas", "Ions by the loss of S from ReSₙ, in the gas"], "method": {"program": "PySCF 2.15.1, with density fitting. Our own code converges most of its orbitals, by direct minimisation, moves the atoms, and does some of its sums in a faster order.", "structures": "Relaxed in ωB97X-D3(BJ) and def2-TZVP (def2-SVP on C and H past 12 atoms), with core potentials beyond Kr, and with diffuse s and p functions for an anion. Differences of its forces gave the harmonic vibrations. Hirshfeld's charges and spins rest on spherical, spin-restricted Hartree–Fock atoms in their ground configurations, with fractional fillings.", "search": "A neutral's shapes, conformers and spins were searched with the learned potential OrbMol-v2, and then with DFT. Each ion was relaxed in its likely spins, first in def2-SVP, from the neutral's structure, from forms that the potential proposed and, with up to 8 atoms, from stretched and bent ones. It's the lowest form that any start reached, even if its bonds changed. Other isomers weren't searched for, and may lie lower.", "energies": "Differences of single points on those structures, with all electrons and scalar relativity (X2C), in x2c-TZVPPall with diffuse s, p and d functions (on H, x2c-TZVPall with a diffuse s). Each electronic state is the lowest found in ωB97X-D3(BJ), and the other methods start from it. Open shells are unrestricted, and so is a singlet where that was found to lower it. The main method is ωB97M-V, whose VV10 term is added after convergence, and B2GP-PLYP is a double hybrid. Each species has the spin that is lowest in ωB97M-V, unless all three other functionals put another lower. PBE0, and r²SCAN more so, tend to spread a hole or an extra electron too widely, which makes such ions too stable. An anion counts only if it holds its electron, in ωB97M-V and at its own structure, since the energy of one that doesn't depends on the basis.", "CCSD(T)": "On BHandHLYP's determinant of the same state, in x2c-QZVPPall with diffuse s to f functions (on H, x2c-TZVPPall with diffuse s and p). The empty orbitals are cut to the natural ones with fillings over about 10⁻⁴, and MP2 adds the rest. The valence is correlated, with the outer core of groups 1 to 12 and the filled d shell of groups 13 and 14. It isn't extrapolated to a complete basis.", "shared_terms": "Every method's value includes the same spin–orbit shift, from two-component X2C with Boettger's screening, in a split-valence basis, with 30% exact and 70% non-collinear Slater exchange, whose spin part is scaled where a transition metal's spin would otherwise change. In tests that scaling itself lowered a state by up to 0.14 eV (2% of an ionisation energy), and which states had it isn't recorded. The shift can also miss much of a degenerate level's lowering, which matters most in small radicals of heavy metals. Adiabatic values and thresholds are for 0 K, with the same unscaled zero-point energies. Vertical ones have none. An affinity is positive where the anion lies below the neutral."}, "checks_against_measurements": ["On 24 measured vertical ionisation energies of transition metals' compounds (d⁰ and d¹⁰ halides and oxides, metallocenes and two carbonyls), ωB97M-V is off by a mean of 0.22 eV (2.3%), which passes the limit of 5% that was set beforehand, as do its trends. It had no case like this one, so this counts as unchecked.", "On 23 measured adiabatic ionisation energies of transition metals' compounds (small oxides, carbonyls, Cp compounds and three monofluorides), ωB97M-V is off by a mean of 0.22 eV (2.9%), which passes the limit of 5% that was set beforehand, as do its trends. It had no case like this one, so this counts as unchecked.", "On 36 measured adiabatic electron affinities of transition metals' compounds (mostly oxides and carbonyls, with only two halides), ωB97M-V is off by a mean of 0.20 eV (9.8%), which passes the limit of 12% that was set beforehand, as do its trends. It had no case like this one, so this counts as unchecked.", "On 14 measured vertical detachment energies (two thirds of them of metal halides' closed-shell anions), ωB97M-V is off by a mean of 0.13 eV (2.7%), but that is too few to judge. It gave no value for 1 more. Its mean signed error is -2.0%, and its largest is 0.22 eV. Its differences between related molecules are 17% off, and 5 of the 5 that are clearly not zero have the right sign. The other methods' mean errors are PBE0-D3(BJ) 11.1% on 14, r²SCAN-D4 15.0% on 14, B2GP-PLYP-D3(BJ) 5.4% on 14, CCSD(T) 1.2% on 14.", "On 16 measured thresholds of dissociative ionisation (of halomethanes, three hydrides and three carbonyls), ωB97M-V is off by a mean of 0.25 eV (2.1%), which passes the limit of 3% that was set beforehand, as do its trends. It had no case like this one, so this counts as unchecked.", "Vertical affinities and the other thresholds have no check of their own."], "check_of_the_search": "120 of these molecules, of up to 25 atoms, were drawn at random and calculated again from other starts, with twice the search. Of 63 main-group ones, 59 kept their ionisation energies and adiabatic affinity within 0.05 eV (about 0.5% of an ionisation energy), and in 1 a value changed by over 0.2 eV or only one search found the ion. Of 57 with a transition metal, 54 kept their ionisation energies and adiabatic affinity within 0.05 eV (about 0.5% of an ionisation energy), and in none a value changed by over 0.2 eV or only one search found the ion.", "check_in_a_second_code": "Psi4 1.11 repeated ωB97M-V's single points for 56 small molecules drawn at random, from its own first guess and with no search for the electronic state. Of 99 adiabatic ionisation energies and affinities, 88 agree within 0.02 eV (about 0.2% of an ionisation energy, or 1% of an affinity), and 9 differ by over 0.1 eV. In 8 of those Psi4's total energies are the higher, as they would be if it stopped in a higher state. The median difference is 0.3 meV. ", "doubts": ["Some of these results are doubtful; see the notes after them."], "ionisation": {"vertical_ionisation_energy": {"eV": {"ωB97M-V": 9.4, "PBE0-D3(BJ)": 9.31, "r²SCAN-D4": 9.27, "B2GP-PLYP-D3(BJ)": 9.58, "CCSD(T)": 9.4}, "agreement": "They agree on its sign, and span 0.31 eV (3% of ωB97M-V's).", "of_which_eV": {"spin–orbit": 0.0}}, "adiabatic_ionisation_energy": {"eV": {"ωB97M-V": 9.24, "PBE0-D3(BJ)": 9.17, "r²SCAN-D4": 9.16, "B2GP-PLYP-D3(BJ)": 8.69, "CCSD(T)": 9.0}, "agreement": "They agree on its sign, and span 0.55 eV (6% of ωB97M-V's).", "of_which_eV": {"zero-point": 0.01, "spin–orbit": -0.01}}, "the_ion's_relaxation_from_the_neutral's_structure_in_ωB97M-V_eV": -0.17, "the_orbital_that_is_emptied_in_ωB97M-V": {"percent_on": {"S 3p": 99}, "rms_radius_Å": 2.4, "note": "One of the two states is a broken-symmetry singlet, which can make this orbital too local.", "without_that_electron_it_is_a": "singlet"}}, "attachment": {"vertical_electron_affinity": {"eV": {"ωB97M-V": 3.32, "PBE0-D3(BJ)": 3.14, "r²SCAN-D4": 3.04, "B2GP-PLYP-D3(BJ)": 3.25, "CCSD(T)": 3.21}, "agreement": "They agree on its sign, and span 0.28 eV (8% of ωB97M-V's).", "of_which_eV": {"spin–orbit": 0.1}}, "adiabatic_electron_affinity": {"eV": {"ωB97M-V": 3.5, "PBE0-D3(BJ)": 3.31, "r²SCAN-D4": 3.22, "B2GP-PLYP-D3(BJ)": 3.45, "CCSD(T)": 3.43}, "agreement": "They agree on its sign, and span 0.28 eV (8% of ωB97M-V's).", "of_which_eV": {"zero-point": 0.01, "spin–orbit": 0.08}}, "anion's_vertical_detachment_energy": {"eV": {"ωB97M-V": 3.55, "PBE0-D3(BJ)": 3.36, "r²SCAN-D4": 3.27, "B2GP-PLYP-D3(BJ)": 3.6, "CCSD(T)": 3.45}, "agreement": "They agree on its sign, and span 0.33 eV (9% of ωB97M-V's).", "of_which_eV": {"spin–orbit": 0.1}}, "the_ion's_relaxation_from_the_neutral's_structure_in_ωB97M-V_eV": -0.19, "the_extra_electron's_orbital_in_the_relaxed_anion_in_ωB97M-V": {"percent_on": {"Re 5d": 76, "Re 6s": 20}, "rms_radius_Å": 1.4, "without_that_electron_it_is_a": "doublet"}}, "breaking": {"a_threshold_is": "The least energy that an electron has to bring, for two parts at rest in their lowest forms. An ion can appear later than that, since no barrier or rate of breaking is calculated, and attachment happens only at the molecule's resonances, which aren't calculated either. A negative threshold means that the step gives out energy. To break a bond into neutrals or an ion pair, an electron usually has to excite the molecule first, which can take several eV more than the energy given. Only the breaks that are listed were calculated, and another, such as one within a ligand or the loss of H2 or HX, may need less.", "breaks": [{"parts": [{"species": "ReS2", "name": "rhenium disulfide", "spins": {"ReS2": "quartet", "ReS2⁺": "triplet", "ReS2⁻": "triplet"}, "in_ωB97M-V_eV": {"adiabatic ionisation energy": 8.48, "adiabatic electron affinity": 2.79}}, {"species": "S", "name": "sulfur atom", "spins": {"S": "triplet", "S⁺": "quartet", "S⁻": "doublet"}, "in_ωB97M-V_eV": {"adiabatic ionisation energy": 10.38, "adiabatic electron affinity": 2.13}}], "thresholds": [{"bond dissociation energy at 0 K": "ReS3 → ReS2 + S", "eV": {"ωB97M-V": 4.77, "PBE0-D3(BJ)": 4.9, "r²SCAN-D4": 5.15, "B2GP-PLYP-D3(BJ)": 5.25, "CCSD(T)": 4.93}, "agreement": "They agree on its sign, and span 0.48 eV (10% of ωB97M-V's).", "of_which_eV": {"zero-point": -0.06, "spin–orbit": -0.04}}, {"dissociative ionisation": "e⁻ + ReS3 → ReS2⁺ + S + 2 e⁻", "eV": {"ωB97M-V": 13.25, "PBE0-D3(BJ)": 13.35, "r²SCAN-D4": 13.54, "B2GP-PLYP-D3(BJ)": 13.47, "CCSD(T)": 13.26}, "agreement": "They agree on its sign, and span 0.29 eV (2% of ωB97M-V's).", "of_which_eV": {"zero-point": -0.05, "spin–orbit": -0.06}, "dissociation_energy_of_ReS3⁺_into_these_in_ωB97M-V_eV": 4.01}, {"dissociative ionisation": "e⁻ + ReS3 → ReS2 + S⁺ + 2 e⁻", "eV": {"ωB97M-V": 15.15, "PBE0-D3(BJ)": 15.3, "r²SCAN-D4": 15.52, "B2GP-PLYP-D3(BJ)": 15.52, "CCSD(T)": 15.18}, "agreement": "They agree on its sign, and span 0.37 eV (2% of ωB97M-V's).", "of_which_eV": {"zero-point": -0.06, "spin–orbit": -0.04}, "dissociation_energy_of_ReS3⁺_into_these_in_ωB97M-V_eV": 5.91}, {"dissociative attachment": "e⁻ + ReS3 → ReS2⁻ + S", "eV": {"ωB97M-V": 1.97, "PBE0-D3(BJ)": 2.44, "r²SCAN-D4": 2.84, "B2GP-PLYP-D3(BJ)": 2.68, "CCSD(T)": 2.33}, "agreement": "They agree on its sign, and span 0.87 eV (44% of ωB97M-V's).", "of_which_eV": {"zero-point": -0.07, "spin–orbit": -0.12}, "dissociation_energy_of_ReS3⁻_into_these_in_ωB97M-V_eV": 5.48}, {"dissociative attachment": "e⁻ + ReS3 → ReS2 + S⁻", "eV": {"ωB97M-V": 2.64, "PBE0-D3(BJ)": 2.83, "r²SCAN-D4": 3.02, "B2GP-PLYP-D3(BJ)": 3.25, "CCSD(T)": 2.9}, "agreement": "They agree on its sign, and span 0.61 eV (23% of ωB97M-V's).", "of_which_eV": {"zero-point": -0.06, "spin–orbit": -0.06}, "dissociation_energy_of_ReS3⁻_into_these_in_ωB97M-V_eV": 6.14}, {"ion pair": "e⁻ + ReS3 → ReS2⁺ + S⁻ + e⁻", "eV": {"ωB97M-V": 11.12, "PBE0-D3(BJ)": 11.28, "r²SCAN-D4": 11.41, "B2GP-PLYP-D3(BJ)": 11.46, "CCSD(T)": 11.24}, "agreement": "They agree on its sign, and span 0.34 eV (3% of ωB97M-V's).", "of_which_eV": {"zero-point": -0.05, "spin–orbit": -0.08}}]}], "notes": ["In ωB97M-V the lowest dissociative ionisation here is e⁻ + ReS3 → ReS2⁺ + S + 2 e⁻, at 13.25 eV. It's the lowest in the other methods too.", "In ωB97M-V the lowest dissociative attachment here is e⁻ + ReS3 → ReS2⁻ + S, at 1.97 eV. It's the lowest in the other methods too."]}, "structures": [{"species": "ReS3", "spin": "doublet", "⟨S²⟩_in_ωB97M-V": 0.77, "starts_relaxed": {"by the learned potential": 16, "by DFT": 5}, "in_ωB97X-D3(BJ)": {"parts": [{"part": "Re", "count": 1, "Hirshfeld_charge_e": 0.35, "Hirshfeld_spin": 1.01}, {"part": "S", "count": 3, "distances_Å": {"Re–S": 2.084}, "Hirshfeld_charge_e": -0.12, "Hirshfeld_spin": 0.0}], "angles_degrees": {"S–Re–S": [117]}, "zero_point_energy_eV": 0.136, "harmonic_wavenumbers_cm⁻¹": "83 174 174 583 588 588", "atoms_Å": "Re 0.000 0.000 0.000; S 0.338 -2.005 0.457; S -1.978 0.578 -0.314; S 1.265 1.400 0.884"}}, {"species": "ReS3⁺", "spin": "singlet", "spins_relaxed": ["singlet", "triplet"], "electronic_energies_of_other_low_spins_over_this_one_eV": {"triplet": {"ωB97M-V": 0.16, "PBE0-D3(BJ)": 0.13, "r²SCAN-D4": 0.08, "B2GP-PLYP-D3(BJ)": 0.58}}, "starts_relaxed": {"by the learned potential": 36, "by DFT": 14}, "in_ωB97X-D3(BJ)": {"parts": [{"part": "Re", "count": 1, "Hirshfeld_charge_e": 0.62}, {"part": "S", "count": 3, "distances_Å": {"Re–S": 2.061}, "Hirshfeld_charge_e": 0.13}], "angles_degrees": {"S–Re–S": [108]}, "zero_point_energy_eV": 0.149, "harmonic_wavenumbers_cm⁻¹": "195 211 212 584 584 618", "atoms_Å": "Re 0.000 0.000 0.000; S 1.249 1.071 -1.242; S 0.945 -1.771 0.466; S -1.700 -0.461 -1.070"}}, {"species": "ReS3⁻", "spin": "singlet", "spins_relaxed": ["singlet", "triplet"], "starts_relaxed": {"by the learned potential": 36, "by DFT": 9}, "in_ωB97X-D3(BJ)": {"parts": [{"part": "Re", "count": 1, "Hirshfeld_charge_e": 0.04}, {"part": "S", "count": 3, "distances_Å": {"Re–S": 2.106}, "Hirshfeld_charge_e": -0.35}], "angles_degrees": {"S–Re–S": [120]}, "zero_point_energy_eV": 0.129, "harmonic_wavenumbers_cm⁻¹": "99 162 162 550 558 558", "atoms_Å": "Re 0.000 0.000 0.000; S 0.508 -2.044 0.027; S -1.923 0.600 -0.617; S 1.416 1.444 0.590"}}], "notes_on_the_results": {"doubts": ["ωB97M-V is 0.36 eV from CCSD(T) for e⁻ + ReS3 → ReS2⁻ + S, so the main value is unsure.", "CCSD(T) is unsure, since its triples move it by 0.65 eV for e⁻ + ReS3 → ReS2 + S⁺ + 2 e⁻ (and over 0.6 eV for 1 more threshold).", "In the reference determinant of B2GP-PLYP-D3(BJ), ReS3 is a mixture of spins (⟨S²⟩ is 0.91, against 0.75 for a pure doublet), which makes B2GP-PLYP-D3(BJ) less sure.", "The methods disagree on the spin of ReS2⁺: the singlet is lower in B2GP-PLYP-D3(BJ), by up to 0.10 eV. The relaxed ReS2⁺ is taken as the triplet in every method.", "In the reference determinant of B2GP-PLYP-D3(BJ), ReS2⁺ is a mixture of spins (⟨S²⟩ is 2.22, against 2.00 for a pure triplet), which makes B2GP-PLYP-D3(BJ) less sure.", "In ωB97M-V, ReS3⁺ at the neutral's structure is a mixture of spins (⟨S²⟩ is 1.12, against 0.00 for a pure singlet), and no energy is corrected for that.", "In the reference determinant of B2GP-PLYP-D3(BJ), ReS3 at the anion's structure is a mixture of spins (⟨S²⟩ is 1.03, against 0.75 for a pure doublet), which makes B2GP-PLYP-D3(BJ) less sure."]}, "run_times": ["search over shapes, conformers and spins, with the learned potential OrbMol-v2, 2 runs (3 to 4 atoms): 13 s each on 4 vCPUs (AMD EPYC).", "ωB97X-D3(BJ) relaxations of a neutral species, with its vibrations, and its single points in four functionals and with spin–orbit coupling, and its ions at that structure, its Hartree–Fock orbitals and its dipole in small fields, in PySCF, 3 runs (1 to 4 atoms): 23 to 1,224 s each on 4 vCPUs (AMD EPYC).", "CCSD(T) in a quadruple-zeta basis, in PySCF, 6 runs (4 atoms): 147 to 619 s each on 16 vCPUs (AMD EPYC, Intel Xeon).", "search over the ions' shapes, conformers and spins, with the learned potential OrbMol-v2, 2 runs (3 to 4 atoms): 17 to 30 s each on 4 vCPUs (AMD EPYC).", "ωB97X-D3(BJ) relaxations of a cation, with its vibrations, and its single points in four functionals and with spin–orbit coupling, in PySCF, 3 runs (1 to 4 atoms): 10 to 1,058 s each on 4 vCPUs (AMD EPYC).", "ωB97X-D3(BJ) relaxations of an anion, with its vibrations, and its single points in four functionals and with spin–orbit coupling, in PySCF, 3 runs (1 to 4 atoms): 16 to 505 s each on 4 vCPUs (AMD EPYC).", "CCSD(T) in a quadruple-zeta basis, in PySCF, 6 runs (3 atoms): 215 to 463 s each on 8 vCPUs (AMD EPYC).", "CCSD(T) in a quadruple-zeta basis, in PySCF, 3 runs (1 atoms): 6 to 7 s each on 4 vCPUs (AMD EPYC).", "a repeat of two charges' ωB97M-V single points, for the orbital between them, in PySCF (4 atoms): 86 s on 4 vCPUs (AMD EPYC)."]}